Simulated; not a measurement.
{"formula": "K2Pd3Ag", "space_group": "R-3m", "property": "Bader charges", "method": {"name": "r²SCAN, with Bader's analysis of the density", "program": "our DFT code", "known_error": "In our tests on over 100 crystals, our DFT code's and VASP's mean charges of an element differed by 0.01 e in the median, and by about 0.3 e at most, in perchlorates, where our DFT code's match a calculation with all the electrons."}, "notes": ["A Bader charge is not an oxidation state: in a salt it's usually smaller, and in an alloy it also counts how the atoms share the space.", "Our own script averages the atoms' charges, and gives any maximum of the density on a bond between two like atoms of a non-metal or metalloid to those atoms.", "Electrons between the atoms, as in an electride, count as an atom's unless the density has a maximum there."], "structure": {"cell": {"a": 5.571, "c": 13.906}, "sites": [["K", "6c", 0, 0, 0.3759], ["Pd", "9d", 0.5, 0, 0.5], ["Ag", "3a", 0, 0, 0]], "relaxed_in": "r²SCAN", "starting_structure": "a calculated one from the Alexandria database"}, "values": {"mean_charges_e": {"K": 0.72, "Pd": -0.43, "Ag": -0.14}, "mean_basin_volumes_Å3": {"K": 17.6, "Pd": 22.6, "Ag": 21.5}}, "ground_state": {"method": "r²SCAN", "program": "our DFT code", "energy_above_hull_meV_per_atom": 0, "magnetic_order": "none"}, "run_times": {"this_property": ["Our DFT code, r²SCAN single point with Bader charges (6 atoms, 9×9×9 k-mesh): 17 s on 4 vCPUs (Intel Xeon)."]}}